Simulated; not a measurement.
{"formula": "C3H5KN2O5", "space_group": "Pnnm", "property": "lattice thermal conductivity", "of": {"temperature_K": 300}, "method": {"name": "the phonons' Boltzmann equation with three-phonon, four-phonon and isotope scattering, and wave-like tunnelling between branches, on forces from r²SCAN+rVV10", "program": "The DFT code, phono3py 4.13 and FourPhonon 1.3, with our own scripts for the force constants", "known_error": "In our tests near 300 K, some in PBEsol, crystals that were too anharmonic for this method or had imaginary modes came out at 0.3 to 4 times the measured value."}, "notes": ["An element's sites are numbered in the order in which the structure lists them.", "Wavevectors q are in the reciprocal axes of the conventional cell.", "The remaining notes are on the crystal's structure and ground state.", "The gap in r²SCAN+rVV10 is typically 20 to 30% too narrow, by our tests."], "caution": "Some of these results are doubtful; see the notes after them.", "values": {"conductivity_W_per_m_K": null}, "structure": {"cell": {"a": 7.669, "b": 12.686, "c": 6.531}, "sites": [["K", "4e", 0, 0, 0.2439], ["C", "4g", 0.1692, 0.2474, 0], ["C", "4g", 0.3637, 0.8584, 0], ["C", "4g", 0.3712, 0.2514, 0], ["O", "4g", 0.0946, 0.3349, 0], ["O", "4g", 0.0991, 0.1584, 0], ["O", "4g", 0.2171, 0.5381, 0], ["O", "4g", 0.3048, 0.9493, 0], ["O", "4g", 0.4446, 0.3375, 0], ["N", "4g", 0.2629, 0.7731, 0], ["N", "4g", 0.4547, 0.1573, 0], ["H", "4g", 0.1111, 0.5799, 0], ["H", "4g", 0.1315, 0.785, 0], ["H", "4g", 0.1795, 0.4642, 0], ["H", "4g", 0.3165, 0.7001, 0], ["H", "4g", 0.3831, 0.0889, 0]], "relaxed_in": "r²SCAN+rVV10", "starting_structure": "a measured one from the Crystallography Open Database"}, "ground_state": {"method": "r²SCAN+rVV10", "program": "dft", "energy_above_hull_meV_per_atom": 56, "magnetic_order": "none"}, "notes_on_the_results": {"notes": ["The conductivity isn't settled, since the calculation gives its phonons a mean width of 34.4% of their frequencies, counting none as over 100%, which is too wide for the method, whose limit is 8%. That width may be the method's error, since the crystal has stiff bonds, with phonons up to 3660 cm⁻¹, and where such bonds swing, as in a molecular ion, this method can overstate four-phonon scattering. Without four-phonon scattering, whose calculated rates are unsure once they are so high, the mean width would be 5.2%. The fitted force constants give no imaginary phonon.", "The solution itself came to 0.88 W/(m K), as a mean over directions. That and the figures below may be far off, and count as no values. In our tests, crystals that were too anharmonic mostly came out at 0.4 to 0.9 times their measured conductivities, but CuI at 4 times. The force constants were fitted to the forces in 36 randomly displaced supercells, with Born charges found by perturbation theory with r²SCAN.", "By direction, the solution came to 1.05 W/(m K) along a, 1.37 along b and 0.23 along c.", "The heat capacity is 2.06 MJ/(m³ K). In displacements as large as classical thermal motion's, the cubic forces are 14% of the harmonic ones. The strongest bonds set that figure, which says little of a loosely held atom. Over all the modes, most of which carry little heat, the phonons' widths are on average 34.4% of their frequencies, and would be 5.2% without four-phonon scattering. Four-phonon collisions make 49% of the scattering of those that carry the heat.", "Half of the heat is carried by phonons below 66 cm⁻¹, and nine tenths below 340, in a spectrum that reaches 3660 and whose widest gap runs from 1774 to 3310. Half is carried by free paths of over 0.98 nm, in modes that hold 1.7% of the heat capacity. Half is carried by phonons that are faster than 2.2 km/s, and half by those that live longer than 0.53 ps. These medians follow whichever modes still carry the heat, so more scattering can raise them. Those figures are of the mean over directions. In the worst one, half of the heat is carried by modes that hold 0.39% of the heat capacity, and the carriers' velocities have a median component that way of 1.4 km/s, and their lifetimes a median of 0.60 ps. In the best, those are 0.25%, 2.3 km/s and 0.47 ps.", "By frequency, in steps of 50 cm⁻¹ from zero, the shares of the heat are 39, 26, 12, 7, 1, 0 and 10%, with 5% above 350. By branch, counted from the lowest at each wavevector, the first 6 carry 23, 5, 14, 1, 2 and 2%, and the other 186 together 54%.", "These are the 8 modes with the largest shares of the heat on this mesh of 75 wavevectors, each with its number of equivalent wavevectors, its frequency, speed and lifetime, and their joint share: branch 3 at q = (0, 1/3, 0), ×2, 32 cm⁻¹, 3.5 km/s, 3.3 ps, 8.7%; branch 1 at q = (1/5, 1/3, 1/5), ×8, 35 cm⁻¹, 2.7 km/s, 0.94 ps, 4.5%; branch 9 at q = (1/5, 0, 0), ×2, 66 cm⁻¹, 6.7 km/s, 0.39 ps, 3.3%; branch 1 at q = (1/5, 0, 0), ×2, 5 cm⁻¹, 0.91 km/s, 18 ps, 3.0%; branch 1 at q = (1/5, 0, 1/5), ×4, 33 cm⁻¹, 3.3 km/s, 0.65 ps, 2.6%; branch 1 at q = (0, 0, 1/5), ×2, 8 cm⁻¹, 1.1 km/s, 8.5 ps, 2.5%; branch 1 at q = (2/5, 1/3, 1/5), ×8, 39 cm⁻¹, 2.8 km/s, 0.53 ps, 2.3%; branch 17 at q = (1/5, 0, 0), ×2, 93 cm⁻¹, 4.8 km/s, 0.79 ps, 2.2%. The modes nearest Γ also stand for the longer waves that the mesh misses, so their shares, and those of the lowest frequencies, depend on the mesh. The four-phonon rates are sampled at random, so the lifetime and share of a mode that is scattered mostly that way can be far off.", "It would be 54% higher without four-phonon scattering, the same with one isotope of each element, and the same by relaxation times, which treat every collision as resisting the flow. Tunnelling between modes gives 83% of it, or 0.73 W/(m K), which is left out of the shares of the heat above. Our own correction for the longest sound waves, which phono3py's mesh samples poorly, gives 2% of the conductivity. In grains of 100 nm, whose walls scatter every phonon, it is 0.88 W/(m K), or 100% as much. That includes 0.73 W/(m K) of tunnelling, which was calculated again with the walls' scattering added to the modes' widths. Of the heat in those grains, tunnelling aside, half is carried below 66 cm⁻¹ and nine tenths below 341, and the lowest three branches carry 40%. With tunnelling, the conductivity within such a grain is 1.05 W/(m K) along a, 1.36 along b and 0.23 along c. Tunnelling isn't calculated again for the mean values without four-phonon scattering and with one isotope of each element, but is held at 0.73 W/(m K).", "By the fitted force constants, the lowest optical mode at Γ is 21 cm⁻¹, moving the atoms mostly along c, with 58% of its kinetic energy on O (14% on O4 and 14% on O3), 22% on K and 10% on N; and the lowest mode of the waves that double the cell, at q = (0, 1/2, 0), is 14 cm⁻¹, moving the atoms mostly along c, with 49% of its kinetic energy on O (11% on O1 and 11% on O3), 21% on K, 14% on C and 13% on N. Under 40 cm⁻¹ the fit can be off by tens of cm⁻¹, and can hide a weak instability. A mode can be low because its atoms are heavy, so these shares needn't show which atom is held most loosely.", "At 300 K its phonons are strongly damped. Heat then also shifts their frequencies, which is left out, and can change the value by a third or more. The widths and the four-phonon share may be too high, and the conductivity too low, since the crystal has stiff bonds, with phonons up to 3660 cm⁻¹, and where such bonds swing, as in a molecular ion, this method can overstate four-phonon scattering. Hydrogen's zero-point motion is large, and its effect on the force constants is left out. In our test, r²SCAN gave LiH 1.5 times its measured conductivity, and NaH 3 times a pressed pellet's.", "In its harmonic spectrum, by frozen waves, a mode at Γ or on the zone's boundary is too soft, beside the calculation's noise, to be sure of its frequency or that it's real.", "The remaining notes are on the crystal's structure and ground state.", "Its volume ends 7% smaller than in the measured structure from which it began."]}, "run_times": {"this_property": ["Drawing of randomly displaced supercells: 12 s on 4 vCPUs (Intel Xeon).", "r²SCAN+rVV10 single point, 40 runs: from 13 s (320 atoms, 1 k-point) to 97 s (320 atoms, 6 k-points) on 16 vCPUs, summing to 20 min.", "r²SCAN DFPT permittivity and Born charges with their ground state (64 atoms, 18 k-points, further k-points of its own for the field's response): 26 s on 16 vCPUs (AMD EPYC).", "phono3py and FourPhonon, phonon Boltzmann transport with three-phonon scattering and randomly sampled four-phonon processes, after a fit of force constants to given forces (64 atoms, 75 three-phonon q-points): 17 min on 16 vCPUs (Intel Xeon).", "Together these used 10 vCPU-hours."]}}